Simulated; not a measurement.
{"formula": "SrY2Mg", "space_group": "P4mm", "property": "altermagnetism and spin splitting", "method": {"name": "r²SCAN", "program": "dft", "known_error": "Its classing of a given order agreed with a second analysis for all 137 antiferromagnets in our tests, so it is as sure as the calculated order and structure."}, "notes": ["The remaining notes are on the crystal's structure and ground state.", "r²SCAN can give a metal moments that are too large, or that the real one lacks, and can choose the wrong order."], "caution": "The crystal's structure or ground state is in some doubt; see the notes after the results.", "values": {"is_altermagnet": false, "largest_spin_moment_within_a_sphere_μB": 0.41}, "structure": {"cell": {"a": 3.811, "c": 9.677}, "sites": [["Sr", "1a", 0, 0, 0], ["Y", "1a", 0, 0, 0.4452], ["Y", "1b", 0.5, 0.5, 0.6841], ["Mg", "1b", 0.5, 0.5, 0.2486]], "relaxed_in": "r²SCAN", "starting_structure": "a calculated one from the Alexandria database"}, "ground_state": {"method": "r²SCAN", "program": "dft", "energy_above_hull_meV_per_atom": 99, "magnetic_order": "antiferromagnetic", "kind_of_order_is_decided_in_this_method": false}, "notes_on_the_results": {"notes": ["In the calculated order, spins are parallel out to 7.62 Å, and opposed in all of the Y1–Y2 pairs at 7.84 Å and in none at 8.41 Å. An element's sites are numbered as they come in the structure. The real crystal's pattern can be another.", "It isn't an altermagnet, since a translation takes one spin's atoms to the other's, which makes the two spins' bands the same at every k-point. None of the orders that were searched is one.", "The remaining notes are on the crystal's structure and ground state.", "The magnetic order is undecided, since the lowest states are too close to rank with confidence."]}}